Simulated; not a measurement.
{"series": "S on C's site in different crystals", "what_changes": "the host, in order of its band gap", "about": "These values are gathered from the members' own records, and the series may have further members that aren't given here. A pair of members is compared in the methods that have both. The methods disagree on it if two put it in opposite orders, each by more than any stated margin, and it's otherwise too close to tell if one is within that margin. Signs are counted likewise. A percentage is null where the mean size is within the margin. Agreement between methods doesn't show that they're right.", "quantities": [{"quantity": "the donor level, at which it stops being positive, in eV below the conduction-band bottom", "methods_and_checks": ["Each member is one guest atom in a supercell at one k-point, corrected for the cell's size, and usually by a larger cell in r²SCAN, which in narrow gaps has four. With VASP its structures were searched for in PBEsol and relaxed in r²SCAN, with rVV10 where that is named. The hybrids HSE06 and DD-RSH-CAM, in our DFT code, start mainly from those and from each other's, and r²SCAN's levels are set against HSE06's band edges, so the three aren't independent. Spin–orbit coupling is left out. Where an element has several sites, members may be on different ones. A value that isn't settled is left out, and the members' own records have further doubts. On 104 measured levels r²SCAN was 14% of the gap off on average, which passed our mark. It missed on 3d metals on a site and in Ge. On 105 measured levels HSE06 was 13% of the gap off on average, which passed our mark. It missed on 3d metals on a site, on interstitials and in Ge. On 98 measured levels DD-RSH-CAM was 16% of the gap off on average, which passed our mark. It missed on 3d metals on a site, on interstitials, in Ge, on single acceptors, on interstitial hydrogen and on 3d metals. The tests of the method as it's run here weren't blind: the calculation, and our rules for which values count, were refined after results on those cases had been seen, though nothing was fitted to them. In earlier blind tests against measurement, all three passed our mark on hydrogen and missed it on single donors, and r²SCAN passed it on 3d metals and missed it on single acceptors. A level in the gap is never negative, so the tally of signs says nothing here."], "members": [{"member": "SiC (F-43m)", "note": "A spread carrier makes it less sure in HSE06. It isn't settled in r²SCAN and DD-RSH-CAM.", "HSE06": 0.02}, {"member": "B4C (Cm)", "note": "It is (+2/0) in each method.", "r²SCAN": 1.92, "HSE06": 2.02, "DD-RSH-CAM": 2.12}, {"member": "C (Fd-3m)", "r²SCAN": 1.57, "HSE06": 1.67, "DD-RSH-CAM": 1.77}], "agreement": {"margin": 0.05, "all methods": {"on_each_member's_sign": {"agree": 2, "disagree": 0}, "on_each_pair's_order": {"agree": 1, "disagree": 0}}, "r²SCAN against HSE06": {"on_each_member's_sign": {"agree": 2, "disagree": 0}, "on_each_pair's_order": {"agree": 1, "disagree": 0}, "mean_difference": -0.1, "mean_absolute_difference_as_percent_of_the_mean_size": 5.4, "mean_absolute_difference_in_changes_between_members_as_percent_of_their_mean_size": 0.0}, "DD-RSH-CAM against HSE06": {"on_each_member's_sign": {"agree": 2, "disagree": 0}, "on_each_pair's_order": {"agree": 1, "disagree": 0}, "mean_difference": 0.1, "mean_absolute_difference_as_percent_of_the_mean_size": 5.4, "mean_absolute_difference_in_changes_between_members_as_percent_of_their_mean_size": 0.0}}}, {"quantity": "the acceptor level, at which it turns negative, in eV above the valence-band top", "methods_and_checks": ["Each member is one guest atom in a supercell at one k-point, corrected for the cell's size, and usually by a larger cell in r²SCAN, which in narrow gaps has four. With VASP its structures were searched for in PBEsol and relaxed in r²SCAN, with rVV10 where that is named. The hybrids HSE06 and DD-RSH-CAM, in our DFT code, start mainly from those and from each other's, and r²SCAN's levels are set against HSE06's band edges, so the three aren't independent. Spin–orbit coupling is left out. Where an element has several sites, members may be on different ones. A value that isn't settled is left out, and the members' own records have further doubts. On 104 measured levels r²SCAN was 14% of the gap off on average, which passed our mark. It missed on 3d metals on a site and in Ge. On 105 measured levels HSE06 was 13% of the gap off on average, which passed our mark. It missed on 3d metals on a site, on interstitials and in Ge. On 98 measured levels DD-RSH-CAM was 16% of the gap off on average, which passed our mark. It missed on 3d metals on a site, on interstitials, in Ge, on single acceptors, on interstitial hydrogen and on 3d metals. The tests of the method as it's run here weren't blind: the calculation, and our rules for which values count, were refined after results on those cases had been seen, though nothing was fitted to them. In earlier blind tests against measurement, all three passed our mark on hydrogen and missed it on single donors, and r²SCAN passed it on 3d metals and missed it on single acceptors. A level in the gap is never negative, so the tally of signs says nothing here."], "members": [{"member": "SiC (F-43m)", "note": "None is counted, though there may be one, in r²SCAN and HSE06. It isn't settled in DD-RSH-CAM."}, {"member": "B4C (Cm)", "r²SCAN": 3.05, "HSE06": 3.03, "DD-RSH-CAM": 3.12}, {"member": "C (Fd-3m)", "r²SCAN": 4.96, "HSE06": 5.14, "DD-RSH-CAM": 5.26}], "agreement": {"margin": 0.05, "all methods": {"on_each_member's_sign": {"agree": 2, "disagree": 0}, "on_each_pair's_order": {"agree": 1, "disagree": 0}}, "HSE06 against r²SCAN": {"on_each_member's_sign": {"agree": 2, "disagree": 0}, "on_each_pair's_order": {"agree": 1, "disagree": 0}, "mean_difference": 0.08, "mean_absolute_difference_as_percent_of_the_mean_size": 2.5, "mean_absolute_difference_in_changes_between_members_as_percent_of_their_mean_size": 10.5}, "DD-RSH-CAM against r²SCAN": {"on_each_member's_sign": {"agree": 2, "disagree": 0}, "on_each_pair's_order": {"agree": 1, "disagree": 0}, "mean_difference": 0.185, "mean_absolute_difference_as_percent_of_the_mean_size": 4.6, "mean_absolute_difference_in_changes_between_members_as_percent_of_their_mean_size": 12.0}}}, {"quantity": "formation energy from the elements at 0 K, with the Fermi level in mid-gap, in eV", "methods_and_checks": ["The guest comes from its element at 0 K, and any atom that it replaces returns to its own, so no compound limits their chemical potentials. The Fermi level is in the middle of HSE06's gap, and each method has its own lowest charge there. The elements have r²SCAN's structures and magnetic orders in each method, but for weak moments and moves worth under 0.05 eV, and any change that r²SCAN found in a larger supercell is added in each. Unless it's noted otherwise, the r²SCAN and rev-vdW-DF2 values are VASP's, shifted by our DFT code's difference from it on single points in r²SCAN. The HSE06 value comes from the same code and supercells as its levels, with no dispersion forces. The rev-vdW-DF2 value comes from single points in VASP on r²SCAN's structures and spins, at each charge within 0.5 eV of the lowest in r²SCAN. HSE06's and rev-vdW-DF2's formation energies haven't been checked against measurements."], "members": [{"member": "SiC (F-43m)", "r²SCAN": 0.85, "HSE06": 0.89, "rev-vdW-DF2": 0.96}, {"member": "SiC (P6_3mc)", "r²SCAN": 1.88, "HSE06": 1.93, "rev-vdW-DF2": 1.99}, {"member": "B4C (Cm)", "r²SCAN": 4.07, "HSE06": 4.04, "rev-vdW-DF2": 3.8}, {"member": "C (Fd-3m)", "r²SCAN": 9.94, "HSE06": 9.92, "rev-vdW-DF2": 9.96}], "agreement": {"margin": 0.1, "all methods": {"on_each_member's_sign": {"agree": 4, "disagree": 0}, "on_each_pair's_order": {"agree": 6, "disagree": 0}}, "HSE06 against r²SCAN": {"on_each_member's_sign": {"agree": 4, "disagree": 0}, "on_each_pair's_order": {"agree": 6, "disagree": 0}, "mean_difference": 0.01, "mean_absolute_difference_as_percent_of_the_mean_size": 0.8, "mean_absolute_difference_in_changes_between_members_as_percent_of_their_mean_size": 1.0}, "rev-vdW-DF2 against r²SCAN": {"on_each_member's_sign": {"agree": 4, "disagree": 0}, "on_each_pair's_order": {"agree": 6, "disagree": 0}, "mean_difference": -0.0075, "mean_absolute_difference_as_percent_of_the_mean_size": 3.0, "mean_absolute_difference_in_changes_between_members_as_percent_of_their_mean_size": 4.2}}}]}